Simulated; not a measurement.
{"formula": "AgGaO2", "space_group": "R-3m", "property": "band gap", "method": {"name": "HSE06, without phonons or spin–orbit coupling, but for the values that name the coupling", "program": "dft", "known_error": "In our tests on 80 compounds of Cu or Ag, HSE06 missed the measured gap by 0.35 eV on average, and was usually too narrow."}, "notes": ["Coordinates of k are in the reciprocal axes of the conventional cell."], "structure": {"cell": {"a": 2.984, "c": 18.626}, "sites": [["Ag", "3a", 0, 0, 0], ["Ga", "3b", 0, 0, 0.5], ["O", "6c", 0, 0, 0.1128]], "relaxed_in": "r²SCAN", "starting_structure": "a calculated one from the Open Quantum Materials Database"}, "values": {"band_gap_eV": 2.02, "gap_type": "indirect", "valence_top_at": "zone-boundary point k = (0, 0.5, 1)", "conduction_bottom_at": "Γ", "least_direct_gap_eV": 3.42, "least_direct_gap_at": "Γ", "band_gap_with_spin_orbit_eV": 2.01}, "measured": ["Measured: band gap 2.5 eV (3-layer polytype, powder, diffuse reflectance).", "Measured on GaAgO2 (Pna21): band gap 2.19 eV (powder)."], "ground_state": {"method": "r²SCAN", "program": "dft", "energy_above_hull_meV_per_atom": 0, "band_gap_eV": 1.1, "magnetic_order": "none"}, "notes_on_the_results": {"notes": ["The gap with spin–orbit coupling is HSE06's, less the 0.01 eV that the coupling takes from the gap in r²SCAN on this structure."]}, "run_times": {"this_property": ["HSE06 single point (4 atoms, 432 k-points): 13 s on 16 vCPUs (AMD EPYC).", "r²SCAN+SOC single point with band energies (4 atoms, 256 k-points, with a search for the band edges): 15 s on 4 vCPUs (AMD EPYC).", "Together these used 4.5 vCPU-minutes.", "Of these, the runs added for a study of the band edges with spin–orbit coupling used 60 vCPU-seconds."]}}